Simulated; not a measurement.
{"formula": "Pb4As2S6ICl", "space_group": "Pmn2_1", "property": "effective masses", "method": {"name": "r²SCAN+rVV10 without spin–orbit coupling or phonons, as the bare bands' conductivity masses, averaged over each edge's carriers at 300 K", "program": "The DFT code and BoltzTraP2 26.3.1", "known_error": "Without spin–orbit coupling, masses in compounds of Tl, Pb, Bi, Po or At can be far off, and in our tests on two lead chalcogenides were about four times the measured ones or more."}, "notes": ["A carrier's mass is the harmonic mean over directions.", "The distance to the next band is the least at one k-point, among the states within 0.1 eV of the edge.", "Spin–orbit coupling on its heavy atoms can change the masses markedly.", "Coordinates of k are in the reciprocal axes of the conventional cell.", "The remaining notes are on the crystal's structure and ground state.", "Without spin–orbit coupling, the gap in r²SCAN+rVV10 of a halide of Tl or Pb is typically about 10% too narrow.", "With spin–orbit coupling a gap in r²SCAN+rVV10 is usually too narrow, so it needn't be nearer the real one than the gap without."], "caution": "Some of these results are doubtful; see the notes after them.", "values": {"electron_mass_mₑ": 0.97, "electron_masses_by_direction_mₑ": {"along a": 0.51, "along c": 1.5, "along b": 2.2}, "electron_density_of_states_mass_mₑ": 1.4, "effective_density_of_conduction_states_at_300_K_per_cm3": 4e+19, "conduction_bottom_at": "Γ", "distance_to_the_next_conduction_band_eV": 0.0, "hole_mass_mₑ": 0.65, "hole_masses_by_direction_mₑ": {"along b": 0.41, "along c": 0.52, "along a": 3.5}, "hole_density_of_states_mass_mₑ": 1.5, "effective_density_of_valence_states_at_300_K_per_cm3": 4.4e+19, "valence_top_at": "near k = (0, 0, 0.25)", "distance_to_the_next_valence_band_eV": 0.13}, "structure": {"cell": {"a": 6.664, "b": 11.548, "c": 9.459}, "sites": [["Pb", "2a", 0, 0.0711, 0], ["Pb", "2a", 0, 0.1241, 0.4826], ["Pb", "2a", 0, 0.5853, 0.0571], ["Pb", "2a", 0, 0.6253, 0.5944], ["As", "2a", 0, 0.3284, 0.8222], ["As", "2a", 0, 0.8296, 0.2517], ["S", "2a", 0, 0.3481, 0.5859], ["S", "2a", 0, 0.8491, 0.487], ["S", "4b", 0.2483, 0.9561, 0.2026], ["S", "4b", 0.2506, 0.4537, 0.8682], ["I", "2a", 0, 0.2942, 0.1906], ["Cl", "2a", 0, 0.7911, 0.8983]], "relaxed_in": "r²SCAN+rVV10", "starting_structure": "a calculated one from the Materials Project"}, "ground_state": {"method": "r²SCAN+rVV10", "program": "dft", "energy_above_hull_meV_per_atom": 1, "magnetic_order": "none"}, "notes_on_the_results": {"notes": ["With spin–orbit coupling the conduction bottom is at a point near k = (0.17, 0, 0), so the electrons' masses may differ from these.", "The remaining notes are on the crystal's structure and ground state.", "The ground state's band edges weren't searched for again with spin–orbit coupling, so its gap with that may be too wide."]}, "run_times": {"this_property": ["r²SCAN+rVV10 single point with band energies, 6 runs (28 atoms, 12 k-points): from 22 s (bands at 24 k-points) to 2.2 min (bands at 247 k-points) on 16 vCPUs (AMD EPYC), summing to 9.4 min.", "r²SCAN+rVV10 single point with band energies (28 atoms, 12 k-points, bands at 2 k-points): 22 s on 4 vCPUs (AMD EPYC).", "BoltzTraP2, band interpolation and Boltzmann transport (28 atoms, 10 bands, 508 irreducible k-points): 12 s on 4 vCPUs (AMD EPYC).", "Together these used 2.5 vCPU-hours."]}}